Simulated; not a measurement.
{"formula": "Ca3AlN3", "space_group": "P6_3/m", "property": "electric field gradients and quadrupole couplings", "method": {"name": "r²SCAN", "program": "dft", "known_error": "In our tests on 74 crystals, 83 quadrupole couplings of various elements lay typically 10% from the measured ones, and within 25% four times in five, though small ones can be far off."}, "notes": ["The gradients are for atoms at rest. Vzz is the tensor's principal value of largest size. A coupling is the size of eQVzz/h, for the isotope's tabulated quadrupole moment Q (Stone, IAEA, INDC(NDS)-0833, 2021).", "The remaining notes are on the crystal's structure and ground state.", "The gap in r²SCAN is typically 20 to 30% too narrow, by our tests."], "caution": "The crystal's structure or ground state is in some doubt; see the notes after the results.", "values": {"sites": {"Ca": {"Vzz_1e21_V_per_m2": 5.13, "asymmetry": 0.11, "isotope": "43Ca", "quadrupole_coupling_size_MHz": 5.06, "highest_NQR_line_MHz": 1.08}, "Al": {"Vzz_1e21_V_per_m2": 7.26, "asymmetry": 0.0, "Vzz_axis": "along c", "isotope": "27Al", "quadrupole_coupling_size_MHz": 25.7, "highest_NQR_line_MHz": 7.72}, "N": {"Vzz_1e21_V_per_m2": -1.68, "asymmetry": 0.32, "isotope": "14N", "quadrupole_coupling_size_MHz": 0.831, "highest_NQR_line_MHz": 0.689}}}, "structure": {"cell": {"a": 7.169, "c": 5.03}, "sites": [["Ca", "6h", 0.3517, 0.0715, 0.25], ["Al", "2c", "1/3", "2/3", 0.25], ["N", "6h", 0.0933, 0.6959, 0.25]], "relaxed_in": "r²SCAN", "starting_structure": "a guess, made by putting other elements into another crystal's structure, and relaxing or resizing it with learned potentials"}, "ground_state": {"method": "r²SCAN", "program": "dft", "energy_above_hull_meV_per_atom": 70, "magnetic_order": "none"}, "notes_on_the_results": {"notes": ["By Löwdin's projections, Al's p orbital along the axis of Vzz holds 0.56 electrons, and the two across it 0.55 each on average. These counts move charge from anions to cations, so they compare only between sites with like neighbours, and to about 0.03 electron. In our tests an imbalance of under 0.2 electron followed the gradient poorly.", "The remaining notes are on the crystal's structure and ground state.", "The crystal lies 70 meV per atom above another structure of this formula, one from the Materials Project in space group P2_1/c."]}, "run_times": {"this_property": ["r²SCAN single point with electric field gradients (14 atoms, 216 k-points): 8 s on 4 vCPUs (Intel Xeon).", "r²SCAN single point (14 atoms, 216 k-points): 12 s on 4 vCPUs (Intel Xeon).", "Together these used 80 vCPU-seconds."]}}